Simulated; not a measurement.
{"formula": "AcH3F6", "space_group": "R3m", "property": "band gap under pressure", "method": {"name": "r²SCAN, from cells of slightly less and more volume with the shape and atoms relaxed, at 0 K", "program": "dft", "known_error": "In our tests of r²SCAN on nine mostly stiff crystals without moments, the gap's dE/d ln V was on average 1.0 eV from the measured one and its dE/dP 7 meV per GPa, though a soft crystal's error per GPa can be many times that."}, "notes": ["The slopes leave out spin–orbit coupling, which can change them.", "The remaining notes are on the crystal's structure and ground state.", "The gap of a halide in r²SCAN is typically 25 to 35% too narrow, by our tests."], "caution": "The crystal's structure or ground state is in some doubt; see the notes after the results.", "structure": {"cell": {"a": 10.907, "c": 4.05}, "sites": [["Ac", "3a", 0, 0, 0], ["H", "9b", 0.1494, 0.8506, 0.5749], ["F", "9b", 0.0841, 0.9159, 0.4975], ["F", "9b", 0.2006, 0.7994, 0.6634]], "relaxed_in": "r²SCAN", "starting_structure": "a calculated one from the Alexandria database"}, "values": {"gap_slope_with_pressure_meV_per_GPa": 77.3, "gap_slope_with_log_volume_eV": -4.16, "least_direct_gap_slope_with_log_volume_eV": -4.16, "hydrostatic_bulk_modulus_GPa": 53.8}, "ground_state": {"method": "r²SCAN", "program": "dft", "energy_above_hull_meV_per_atom": 68, "band_gap_eV": 8.1, "band_gap_with_spin_orbit_eV": 8.11, "magnetic_order": "none"}, "notes_on_the_results": {"notes": ["With 2% less and more volume (steps of 0.02 in ln V), and the shape and atoms relaxed, the pressure changes by +1.11 and −1.04 GPa, which is a bulk modulus of 53.8 GPa. Each 1% of volume changes a by 0.39% and c by 0.23%.", "The r²SCAN gap changes by +79 meV when squeezed and by −87 meV when stretched, so dE/d ln V is −4.16 eV and dE/dP is 77.3 meV per GPa.", "The gap stays direct, so the least direct gap has nearly the same slope.", "The remaining notes are on the crystal's structure and ground state.", "The crystal lies 68 meV per atom above another structure of this formula, one from our own calculations in space group Pm-3."]}, "run_times": {"this_property": ["r²SCAN relaxation in a fixed cell, 7 runs (10 atoms, 320 k-points): from 14 s (2 steps) to 37 s (7 steps) on 16 vCPUs (Intel Xeon), summing to 2.9 min.", "r²SCAN single point with band energies, 3 runs (10 atoms, 112 k-points, bands at 44 k-points): 19 to 23 s each on 4 vCPUs (Intel Xeon), summing to 64 s.", "Together these used 51 vCPU-minutes."]}}